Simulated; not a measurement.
{"series": "Single H atoms in oxygen vacancies in amorphous In–Zn oxides", "what_changes": "Zn's share of the cations, and the rate of cooling where the members' names differ in it", "about": "These values are gathered from the members' own records, and the series may have further members that aren't given here. A pair of members is compared in the methods that have both. The methods disagree on it if two put it in opposite orders, each by more than any stated margin, and it's otherwise too close to tell if one is within that margin. Signs are counted likewise. A percentage is null where the mean size is within the margin. Agreement between methods doesn't show that they're right.", "quantities": [{"quantity": "the share of sites that aren't at charge +1 with the Fermi level at the conduction edge, before any hop, in %", "methods_and_checks": ["Plane-wave PAW DFT, in periodic amorphous cells of about 72 metal atoms that a learned potential quenched and r²SCAN relaxed. r²SCAN found the structures, and the hybrids are single points there. DD-PBE0 has 1/ε∞ of exact exchange, and HISS is a double range-separated hybrid. \"HSE06, relaxed\" is no single point, but has each structure converged again in HSE06. At each charge DFT relaxed starting structures about the site, and for a full shell that stayed there a learned potential proposed more. The lowest form at the site was taken, which needn't be the lowest in the cell. Where hops were searched, it then settled, step by step, into any lower minimum that it reaches with its electrons kept, either over less than 0.2 eV or, if that minimum is no hop away, by a way no higher than its lowest hop. Values are for the settled form unless they say otherwise. Only forms with the H on metal were searched, and a hydroxyl beside trapped electrons may lie lower. Further electrons count as the defect's if a metal within 4.2 Å of the H has a good share of them, so their trap may be a new bond beside it. Some starts at −1 moved metals or an O by 1 to 3 Å to make room for one, and how fast such a form arises is unknown. The learned potential followed up only the first round of those starts, and only where that gave a new or lower form. A formation energy has the Fermi level at the conduction edge, counts O from ½O₂ and H from ½H₂ at rest, and has Kumagai and Oba's correction for a charge's images. A level (q/q′) is the Fermi level at which those charges tie. Levels are counted from the same method's conduction edge in the perfect cell, with its atoms at rest, so a negative one is in the gap and a positive one in the band. A site that traps nothing in r²SCAN counts as a donor in the hybrids too, in which no search was made. From each method's conduction edge, 29 levels lay on average 0.57 eV higher in r²SCAN than in the RPA with G₀W₀'s edge, and 0.40 higher in HSE06 (19 and 14% of G₀W₀'s gap). DD-PBE0's and HISS's differed from the RPA's by 2 and 5% of it (root mean squares), though their gaps are 17% wider. In a larger sample r²SCAN's offset from the RPA was about 60% greater in Ga₂O₃ than in In-rich films, and HSE06's 35% (from seven and eight levels), so both probably understate a fall in levels with Ga. Shallow forms may ionise in a larger cell, and are commonest in films with little Ga. We found no measured thermodynamic level or formation energy of this defect in an amorphous film, so those and their trends with composition are unchecked. In crystalline ZnO, r²SCAN makes H on an O site a shallow donor, as is observed. Five of hydrogen's harmonic wavenumbers in crystalline ZnO and In₂O₃ were 5.3% from measured ones in r²SCAN (root mean square, with the stretches' anharmonicity taken out), which just misses our bar of 5%. This defect's two were 8% low and 5% high. HSE06's gap of amorphous InGaZnO₄ is 21% under measured ones, and DD-PBE0's and HISS's are 8 to 9% over."], "members": [{"member": "In:Ga:Zn = 1:0:0, cooled at 30 K/ps", "note": "Of 21 sites.", "r²SCAN": 0.0, "HSE06": 0.0, "DD-PBE0": 0.0, "HISS": 0.0}, {"member": "In:Ga:Zn = 5:0:1, cooled at 30 K/ps", "note": "Of 21 sites.", "r²SCAN": 0.0, "HSE06": 0.0, "DD-PBE0": 0.0, "HISS": 0.0}, {"member": "In:Ga:Zn = 2:0:1, cooled at 30 K/ps", "note": "Of 24 sites.", "r²SCAN": 0.0, "HSE06": 0.0, "DD-PBE0": 0.0, "HISS": 0.0}, {"member": "In:Ga:Zn = 1:0:1, cooled at 10 K/ps", "note": "Of 21 sites.", "r²SCAN": 0.0, "HSE06": 0.0, "DD-PBE0": 0.0, "HISS": 0.0}, {"member": "In:Ga:Zn = 1:0:2, cooled at 10 K/ps", "note": "Of 21 sites.", "r²SCAN": 0.0, "HSE06": 0.0, "DD-PBE0": 0.0, "HISS": 0.0}, {"member": "In:Ga:Zn = 1:0:3, cooled at 30 K/ps", "note": "Of 21 sites.", "r²SCAN": 0.0, "HSE06": 0.0, "DD-PBE0": 0.0, "HISS": 0.0}, {"member": "In:Ga:Zn = 1:0:5, cooled at 30 K/ps", "note": "Of 18 sites.", "r²SCAN": 0.0, "HSE06": 0.0, "DD-PBE0": 6.0, "HISS": 6.0}], "agreement": {"margin": 16.0, "all methods": {"on_each_member's_sign": {"agree": 0, "disagree": 0, "too_close_to_tell": 7}, "on_each_pair's_order": {"agree": 0, "disagree": 0, "too_close_to_tell": 21}}, "HSE06 against r²SCAN": {"on_each_member's_sign": {"agree": 0, "disagree": 0, "too_close_to_tell": 7}, "on_each_pair's_order": {"agree": 0, "disagree": 0, "too_close_to_tell": 21}, "mean_difference": 0.0, "mean_absolute_difference_as_percent_of_the_mean_size": null, "mean_absolute_difference_in_changes_between_members_as_percent_of_their_mean_size": null}, "DD-PBE0 against r²SCAN": {"on_each_member's_sign": {"agree": 0, "disagree": 0, "too_close_to_tell": 7}, "on_each_pair's_order": {"agree": 0, "disagree": 0, "too_close_to_tell": 21}, "mean_difference": 0.857, "mean_absolute_difference_as_percent_of_the_mean_size": null, "mean_absolute_difference_in_changes_between_members_as_percent_of_their_mean_size": null}, "HISS against r²SCAN": {"on_each_member's_sign": {"agree": 0, "disagree": 0, "too_close_to_tell": 7}, "on_each_pair's_order": {"agree": 0, "disagree": 0, "too_close_to_tell": 21}, "mean_difference": 0.857, "mean_absolute_difference_as_percent_of_the_mean_size": null, "mean_absolute_difference_in_changes_between_members_as_percent_of_their_mean_size": null}}}, {"quantity": "the mean over sites of the level (+1/−1) from the conduction edge, in eV", "methods_and_checks": ["Plane-wave PAW DFT, in periodic amorphous cells of about 72 metal atoms that a learned potential quenched and r²SCAN relaxed. r²SCAN found the structures, and the hybrids are single points there. DD-PBE0 has 1/ε∞ of exact exchange, and HISS is a double range-separated hybrid. \"HSE06, relaxed\" is no single point, but has each structure converged again in HSE06. At each charge DFT relaxed starting structures about the site, and for a full shell that stayed there a learned potential proposed more. The lowest form at the site was taken, which needn't be the lowest in the cell. Where hops were searched, it then settled, step by step, into any lower minimum that it reaches with its electrons kept, either over less than 0.2 eV or, if that minimum is no hop away, by a way no higher than its lowest hop. Values are for the settled form unless they say otherwise. Only forms with the H on metal were searched, and a hydroxyl beside trapped electrons may lie lower. Further electrons count as the defect's if a metal within 4.2 Å of the H has a good share of them, so their trap may be a new bond beside it. Some starts at −1 moved metals or an O by 1 to 3 Å to make room for one, and how fast such a form arises is unknown. The learned potential followed up only the first round of those starts, and only where that gave a new or lower form. A formation energy has the Fermi level at the conduction edge, counts O from ½O₂ and H from ½H₂ at rest, and has Kumagai and Oba's correction for a charge's images. A level (q/q′) is the Fermi level at which those charges tie. Levels are counted from the same method's conduction edge in the perfect cell, with its atoms at rest, so a negative one is in the gap and a positive one in the band. A site that has no such form, as one that traps nothing, has no value. Two sites of a cell that give the same values, as where they lead to one form, count once. The methods share their sites, so they can agree on a difference that is only the sites' scatter, and the margin is only about one standard error of a difference. From each method's conduction edge, 29 levels lay on average 0.57 eV higher in r²SCAN than in the RPA with G₀W₀'s edge, and 0.40 higher in HSE06 (19 and 14% of G₀W₀'s gap). DD-PBE0's and HISS's differed from the RPA's by 2 and 5% of it (root mean squares), though their gaps are 17% wider. In a larger sample r²SCAN's offset from the RPA was about 60% greater in Ga₂O₃ than in In-rich films, and HSE06's 35% (from seven and eight levels), so both probably understate a fall in levels with Ga. Shallow forms may ionise in a larger cell, and are commonest in films with little Ga. We found no measured thermodynamic level or formation energy of this defect in an amorphous film, so those and their trends with composition are unchecked. In crystalline ZnO, r²SCAN makes H on an O site a shallow donor, as is observed. Five of hydrogen's harmonic wavenumbers in crystalline ZnO and In₂O₃ were 5.3% from measured ones in r²SCAN (root mean square, with the stretches' anharmonicity taken out), which just misses our bar of 5%. This defect's two were 8% low and 5% high. HSE06's gap of amorphous InGaZnO₄ is 21% under measured ones, and DD-PBE0's and HISS's are 8 to 9% over."], "members": [{"member": "In:Ga:Zn = 1:0:0, cooled at 30 K/ps", "note": "Over 15 of 21 sites, with a standard error of about 0.05. It leaves out the 4 at which r²SCAN traps nothing, and so is probably too deep for the film as a whole. At 13 of those 15 sites it rests on a form that is shallow in r²SCAN, with a filled level over the conduction edge or within 0.3 eV of it, and half or more of such forms ionised in a larger cell.", "r²SCAN": 1.36, "HSE06": 1.23, "DD-PBE0": 0.96, "HISS": 0.95, "HSE06, relaxed": 1.18}, {"member": "In:Ga:Zn = 5:0:1, cooled at 30 K/ps", "note": "Over 19 of 21 sites, with a standard error of about 0.05. It leaves out the 1 at which r²SCAN traps nothing, which probably lowers it. At 1 of the film's sites the form at charge −1 lies over 1 eV above another trap that its search found, and such sites raise the mean. At 17 of those 19 sites it rests on a form that is shallow in r²SCAN, with a filled level over the conduction edge or within 0.3 eV of it, and half or more of such forms ionised in a larger cell.", "r²SCAN": 1.23, "HSE06": 1.06, "DD-PBE0": 0.78, "HISS": 0.75, "HSE06, relaxed": 1.01}, {"member": "In:Ga:Zn = 2:0:1, cooled at 30 K/ps", "note": "Over 23 of 24 sites, with a standard error of about 0.05. It leaves out the 1 at which r²SCAN traps nothing, and so is probably too deep for the film as a whole. At 20 of those 23 sites it rests on a form that is shallow in r²SCAN, with a filled level over the conduction edge or within 0.3 eV of it, and half or more of such forms ionised in a larger cell.", "r²SCAN": 1.22, "HSE06": 1.06, "DD-PBE0": 0.78, "HISS": 0.79}, {"member": "In:Ga:Zn = 1:0:1, cooled at 10 K/ps", "note": "Over 17 of 21 sites, with a standard error of about 0.09. At 13 of those 17 sites it rests on a form that is shallow in r²SCAN, with a filled level over the conduction edge or within 0.3 eV of it, and half or more of such forms ionised in a larger cell.", "r²SCAN": 1.19, "HSE06": 1.02, "DD-PBE0": 0.73, "HISS": 0.73, "HSE06, relaxed": 0.97}, {"member": "In:Ga:Zn = 1:0:2, cooled at 10 K/ps", "note": "Over 21 of 21 sites, with a standard error of about 0.04. At 17 of those 21 sites it rests on a form that is shallow in r²SCAN, with a filled level over the conduction edge or within 0.3 eV of it, and half or more of such forms ionised in a larger cell.", "r²SCAN": 1.1, "HSE06": 0.92, "DD-PBE0": 0.62, "HISS": 0.66, "HSE06, relaxed": 0.88}, {"member": "In:Ga:Zn = 1:0:3, cooled at 30 K/ps", "note": "Over 19 of 21 sites, with a standard error of about 0.05. At 19 of those 19 sites it rests on a form that is shallow in r²SCAN, with a filled level over the conduction edge or within 0.3 eV of it, and half or more of such forms ionised in a larger cell.", "r²SCAN": 1.17, "HSE06": 0.99, "DD-PBE0": 0.68, "HISS": 0.72, "HSE06, relaxed": 0.96}, {"member": "In:Ga:Zn = 1:0:5, cooled at 30 K/ps", "note": "Over 18 of 18 sites, with a standard error of about 0.08. At 1 of the film's sites the form at charge −1 lies over 1 eV above another trap that its search found, and such sites raise the mean. At 15 of those 18 sites it rests on a form that is shallow in r²SCAN, with a filled level over the conduction edge or within 0.3 eV of it, and half or more of such forms ionised in a larger cell.", "r²SCAN": 1.03, "HSE06": 0.84, "DD-PBE0": 0.53, "HISS": 0.57, "HSE06, relaxed": 0.81}], "agreement": {"margin": 0.12, "all methods": {"on_each_member's_sign": {"agree": 7, "disagree": 0}, "on_each_pair's_order": {"agree": 10, "disagree": 0, "too_close_to_tell": 11}}, "HSE06 against r²SCAN": {"on_each_member's_sign": {"agree": 7, "disagree": 0}, "on_each_pair's_order": {"agree": 11, "disagree": 0, "too_close_to_tell": 10}, "mean_difference": -0.169, "mean_absolute_difference_as_percent_of_the_mean_size": 14.2, "mean_absolute_difference_in_changes_between_members_as_percent_of_their_mean_size": 17.7}, "DD-PBE0 against r²SCAN": {"on_each_member's_sign": {"agree": 7, "disagree": 0}, "on_each_pair's_order": {"agree": 11, "disagree": 0, "too_close_to_tell": 10}, "mean_difference": -0.46, "mean_absolute_difference_as_percent_of_the_mean_size": 38.8, "mean_absolute_difference_in_changes_between_members_as_percent_of_their_mean_size": 33.1}, "HISS against r²SCAN": {"on_each_member's_sign": {"agree": 7, "disagree": 0}, "on_each_pair's_order": {"agree": 10, "disagree": 0, "too_close_to_tell": 11}, "mean_difference": -0.447, "mean_absolute_difference_as_percent_of_the_mean_size": 37.7, "mean_absolute_difference_in_changes_between_members_as_percent_of_their_mean_size": 22.3}, "HSE06, relaxed against r²SCAN": {"on_each_member's_sign": {"agree": 6, "disagree": 0}, "on_each_pair's_order": {"agree": 9, "disagree": 0, "too_close_to_tell": 6}, "mean_difference": -0.212, "mean_absolute_difference_as_percent_of_the_mean_size": 17.9, "mean_absolute_difference_in_changes_between_members_as_percent_of_their_mean_size": 11.2}}}, {"quantity": "the mean over sites of the level (+1/−1) from the conduction edge once each charge has made the most downhill of its lowest few hops, if any, in eV", "methods_and_checks": ["Plane-wave PAW DFT, in periodic amorphous cells of about 72 metal atoms that a learned potential quenched and r²SCAN relaxed. r²SCAN found the structures, and the hybrids are single points there. DD-PBE0 has 1/ε∞ of exact exchange, and HISS is a double range-separated hybrid. \"HSE06, relaxed\" is no single point, but has each structure converged again in HSE06. At each charge DFT relaxed starting structures about the site, and for a full shell that stayed there a learned potential proposed more. The lowest form at the site was taken, which needn't be the lowest in the cell. Where hops were searched, it then settled, step by step, into any lower minimum that it reaches with its electrons kept, either over less than 0.2 eV or, if that minimum is no hop away, by a way no higher than its lowest hop. Values are for the settled form unless they say otherwise. Only forms with the H on metal were searched, and a hydroxyl beside trapped electrons may lie lower. Further electrons count as the defect's if a metal within 4.2 Å of the H has a good share of them, so their trap may be a new bond beside it. Some starts at −1 moved metals or an O by 1 to 3 Å to make room for one, and how fast such a form arises is unknown. The learned potential followed up only the first round of those starts, and only where that gave a new or lower form. A formation energy has the Fermi level at the conduction edge, counts O from ½O₂ and H from ½H₂ at rest, and has Kumagai and Oba's correction for a charge's images. A level (q/q′) is the Fermi level at which those charges tie. Levels are counted from the same method's conduction edge in the perfect cell, with its atoms at rest, so a negative one is in the gap and a positive one in the band. A site that has no such form, as one that traps nothing, has no value. Two sites of a cell that give the same values, as where they lead to one form, count once. The methods share their sites, so they can agree on a difference that is only the sites' scatter, and the margin is only about one standard error of a difference. From each method's conduction edge, 29 levels lay on average 0.57 eV higher in r²SCAN than in the RPA with G₀W₀'s edge, and 0.40 higher in HSE06 (19 and 14% of G₀W₀'s gap). DD-PBE0's and HISS's differed from the RPA's by 2 and 5% of it (root mean squares), though their gaps are 17% wider. In a larger sample r²SCAN's offset from the RPA was about 60% greater in Ga₂O₃ than in In-rich films, and HSE06's 35% (from seven and eight levels), so both probably understate a fall in levels with Ga. Shallow forms may ionise in a larger cell, and are commonest in films with little Ga. We found no measured thermodynamic level or formation energy of this defect in an amorphous film, so those and their trends with composition are unchecked. In crystalline ZnO, r²SCAN makes H on an O site a shallow donor, as is observed. Five of hydrogen's harmonic wavenumbers in crystalline ZnO and In₂O₃ were 5.3% from measured ones in r²SCAN (root mean square, with the stretches' anharmonicity taken out), which just misses our bar of 5%. This defect's two were 8% low and 5% high. HSE06's gap of amorphous InGaZnO₄ is 21% under measured ones, and DD-PBE0's and HISS's are 8 to 9% over."], "members": [{"member": "In:Ga:Zn = 1:0:0, cooled at 30 K/ps", "note": "Over 15 of 21 sites, with a standard error of about 0.05. It leaves out the 4 at which r²SCAN traps nothing, and so is probably too deep for the film as a whole. At 13 of those 15 sites it rests on a form that is shallow in r²SCAN, with a filled level over the conduction edge or within 0.3 eV of it, and half or more of such forms ionised in a larger cell.", "r²SCAN": 1.47, "HSE06": 1.36, "DD-PBE0": 1.09, "HISS": 1.02, "HSE06, relaxed": 1.31}, {"member": "In:Ga:Zn = 5:0:1, cooled at 30 K/ps", "note": "Over 18 of 21 sites, with a standard error of about 0.06. It leaves out the 1 at which r²SCAN traps nothing, which probably lowers it. At 1 of the film's sites the form at charge −1 lies over 1 eV above another trap that its search found, and such sites raise the mean. At 17 of those 18 sites it rests on a form that is shallow in r²SCAN, with a filled level over the conduction edge or within 0.3 eV of it, and half or more of such forms ionised in a larger cell.", "r²SCAN": 1.4, "HSE06": 1.25, "DD-PBE0": 0.97, "HISS": 0.88, "HSE06, relaxed": 1.2}, {"member": "In:Ga:Zn = 2:0:1, cooled at 30 K/ps", "note": "Over 23 of 24 sites, with a standard error of about 0.05. It leaves out the 1 at which r²SCAN traps nothing, and so is probably too deep for the film as a whole. At 20 of those 23 sites it rests on a form that is shallow in r²SCAN, with a filled level over the conduction edge or within 0.3 eV of it, and half or more of such forms ionised in a larger cell.", "r²SCAN": 1.34, "HSE06": 1.19, "DD-PBE0": 0.9, "HISS": 0.87}, {"member": "In:Ga:Zn = 1:0:1, cooled at 10 K/ps", "note": "Over 19 of 21 sites, with a standard error of about 0.07. At 15 of those 19 sites it rests on a form that is shallow in r²SCAN, with a filled level over the conduction edge or within 0.3 eV of it, and half or more of such forms ionised in a larger cell.", "r²SCAN": 1.28, "HSE06": 1.14, "DD-PBE0": 0.84, "HISS": 0.82, "HSE06, relaxed": 1.1}, {"member": "In:Ga:Zn = 1:0:2, cooled at 10 K/ps", "note": "Over 20 of 21 sites, with a standard error of about 0.04. At 16 of those 20 sites it rests on a form that is shallow in r²SCAN, with a filled level over the conduction edge or within 0.3 eV of it, and half or more of such forms ionised in a larger cell.", "r²SCAN": 1.13, "HSE06": 0.96, "DD-PBE0": 0.67, "HISS": 0.69, "HSE06, relaxed": 0.92}, {"member": "In:Ga:Zn = 1:0:3, cooled at 30 K/ps", "note": "Over 20 of 21 sites, with a standard error of about 0.05. At 20 of those 20 sites it rests on a form that is shallow in r²SCAN, with a filled level over the conduction edge or within 0.3 eV of it, and half or more of such forms ionised in a larger cell.", "r²SCAN": 1.22, "HSE06": 1.05, "DD-PBE0": 0.74, "HISS": 0.76, "HSE06, relaxed": 1.02}, {"member": "In:Ga:Zn = 1:0:5, cooled at 30 K/ps", "note": "Over 18 of 18 sites, with a standard error of about 0.08. At 1 of the film's sites the form at charge −1 lies over 1 eV above another trap that its search found, and such sites raise the mean. At 15 of those 18 sites it rests on a form that is shallow in r²SCAN, with a filled level over the conduction edge or within 0.3 eV of it, and half or more of such forms ionised in a larger cell.", "r²SCAN": 1.07, "HSE06": 0.89, "DD-PBE0": 0.58, "HISS": 0.6, "HSE06, relaxed": 0.86}], "agreement": {"margin": 0.11, "all methods": {"on_each_member's_sign": {"agree": 7, "disagree": 0}, "on_each_pair's_order": {"agree": 13, "disagree": 0, "too_close_to_tell": 8}}, "HSE06 against r²SCAN": {"on_each_member's_sign": {"agree": 7, "disagree": 0}, "on_each_pair's_order": {"agree": 14, "disagree": 0, "too_close_to_tell": 7}, "mean_difference": -0.153, "mean_absolute_difference_as_percent_of_the_mean_size": 12.0, "mean_absolute_difference_in_changes_between_members_as_percent_of_their_mean_size": 15.6}, "DD-PBE0 against r²SCAN": {"on_each_member's_sign": {"agree": 7, "disagree": 0}, "on_each_pair's_order": {"agree": 15, "disagree": 0, "too_close_to_tell": 6}, "mean_difference": -0.446, "mean_absolute_difference_as_percent_of_the_mean_size": 35.0, "mean_absolute_difference_in_changes_between_members_as_percent_of_their_mean_size": 24.2}, "HISS against r²SCAN": {"on_each_member's_sign": {"agree": 7, "disagree": 0}, "on_each_pair's_order": {"agree": 13, "disagree": 0, "too_close_to_tell": 8}, "mean_difference": -0.467, "mean_absolute_difference_as_percent_of_the_mean_size": 36.7, "mean_absolute_difference_in_changes_between_members_as_percent_of_their_mean_size": 15.6}, "HSE06, relaxed against r²SCAN": {"on_each_member's_sign": {"agree": 6, "disagree": 0}, "on_each_pair's_order": {"agree": 10, "disagree": 0, "too_close_to_tell": 5}, "mean_difference": -0.193, "mean_absolute_difference_as_percent_of_the_mean_size": 15.3, "mean_absolute_difference_in_changes_between_members_as_percent_of_their_mean_size": 11.8}}}, {"quantity": "the mean over sites of the formation energy at charge +1, in eV", "methods_and_checks": ["Plane-wave PAW DFT, in periodic amorphous cells of about 72 metal atoms that a learned potential quenched and r²SCAN relaxed. r²SCAN found the structures, and the hybrids are single points there. DD-PBE0 has 1/ε∞ of exact exchange, and HISS is a double range-separated hybrid. \"HSE06, relaxed\" is no single point, but has each structure converged again in HSE06. At each charge DFT relaxed starting structures about the site, and for a full shell that stayed there a learned potential proposed more. The lowest form at the site was taken, which needn't be the lowest in the cell. Where hops were searched, it then settled, step by step, into any lower minimum that it reaches with its electrons kept, either over less than 0.2 eV or, if that minimum is no hop away, by a way no higher than its lowest hop. Values are for the settled form unless they say otherwise. Only forms with the H on metal were searched, and a hydroxyl beside trapped electrons may lie lower. Further electrons count as the defect's if a metal within 4.2 Å of the H has a good share of them, so their trap may be a new bond beside it. Some starts at −1 moved metals or an O by 1 to 3 Å to make room for one, and how fast such a form arises is unknown. The learned potential followed up only the first round of those starts, and only where that gave a new or lower form. A formation energy has the Fermi level at the conduction edge, counts O from ½O₂ and H from ½H₂ at rest, and has Kumagai and Oba's correction for a charge's images. A level (q/q′) is the Fermi level at which those charges tie. Levels are counted from the same method's conduction edge in the perfect cell, with its atoms at rest, so a negative one is in the gap and a positive one in the band. A site that has no such form, as one that traps nothing, has no value. Two sites of a cell that give the same values, as where they lead to one form, count once. The methods share their sites, so they can agree on a difference that is only the sites' scatter, and the margin is only about one standard error of a difference. From each method's conduction edge, 29 levels lay on average 0.57 eV higher in r²SCAN than in the RPA with G₀W₀'s edge, and 0.40 higher in HSE06 (19 and 14% of G₀W₀'s gap). DD-PBE0's and HISS's differed from the RPA's by 2 and 5% of it (root mean squares), though their gaps are 17% wider. In a larger sample r²SCAN's offset from the RPA was about 60% greater in Ga₂O₃ than in In-rich films, and HSE06's 35% (from seven and eight levels), so both probably understate a fall in levels with Ga. Shallow forms may ionise in a larger cell, and are commonest in films with little Ga. We found no measured thermodynamic level or formation energy of this defect in an amorphous film, so those and their trends with composition are unchecked. In crystalline ZnO, r²SCAN makes H on an O site a shallow donor, as is observed. Five of hydrogen's harmonic wavenumbers in crystalline ZnO and In₂O₃ were 5.3% from measured ones in r²SCAN (root mean square, with the stretches' anharmonicity taken out), which just misses our bar of 5%. This defect's two were 8% low and 5% high. HSE06's gap of amorphous InGaZnO₄ is 21% under measured ones, and DD-PBE0's and HISS's are 8 to 9% over."], "members": [{"member": "In:Ga:Zn = 1:0:0, cooled at 30 K/ps", "note": "Over 21 of 21 sites, with a standard error of about 0.07.", "r²SCAN": 2.47, "HSE06": 2.39, "DD-PBE0": 2.67, "HISS": 3.0, "HSE06, relaxed": 2.43}, {"member": "In:Ga:Zn = 5:0:1, cooled at 30 K/ps", "note": "Over 21 of 21 sites, with a standard error of about 0.07.", "r²SCAN": 2.45, "HSE06": 2.41, "DD-PBE0": 2.7, "HISS": 3.03, "HSE06, relaxed": 2.46}, {"member": "In:Ga:Zn = 2:0:1, cooled at 30 K/ps", "note": "Over 21 of 24 sites, with a standard error of about 0.06.", "r²SCAN": 2.38, "HSE06": 2.36, "DD-PBE0": 2.65, "HISS": 2.95, "HSE06, relaxed": 2.41}, {"member": "In:Ga:Zn = 1:0:1, cooled at 10 K/ps", "note": "Over 20 of 21 sites, with a standard error of about 0.06.", "r²SCAN": 2.55, "HSE06": 2.56, "DD-PBE0": 2.86, "HISS": 3.19, "HSE06, relaxed": 2.59}, {"member": "In:Ga:Zn = 1:0:2, cooled at 10 K/ps", "note": "Over 21 of 21 sites, with a standard error of about 0.06.", "r²SCAN": 2.54, "HSE06": 2.56, "DD-PBE0": 2.86, "HISS": 3.14, "HSE06, relaxed": 2.59}, {"member": "In:Ga:Zn = 1:0:3, cooled at 30 K/ps", "note": "Over 20 of 21 sites, with a standard error of about 0.07.", "r²SCAN": 2.77, "HSE06": 2.81, "DD-PBE0": 3.13, "HISS": 3.41, "HSE06, relaxed": 2.83}, {"member": "In:Ga:Zn = 1:0:5, cooled at 30 K/ps", "note": "Over 18 of 18 sites, with a standard error of about 0.10.", "r²SCAN": 2.72, "HSE06": 2.73, "DD-PBE0": 3.05, "HISS": 3.27, "HSE06, relaxed": 2.75}], "agreement": {"margin": 0.14, "all methods": {"on_each_member's_sign": {"agree": 7, "disagree": 0}, "on_each_pair's_order": {"agree": 10, "disagree": 0, "too_close_to_tell": 11}}, "HSE06 against r²SCAN": {"on_each_member's_sign": {"agree": 7, "disagree": 0}, "on_each_pair's_order": {"agree": 12, "disagree": 0, "too_close_to_tell": 9}, "mean_difference": -0.00857, "mean_absolute_difference_as_percent_of_the_mean_size": 1.2, "mean_absolute_difference_in_changes_between_members_as_percent_of_their_mean_size": 28.5}, "DD-PBE0 against r²SCAN": {"on_each_member's_sign": {"agree": 7, "disagree": 0}, "on_each_pair's_order": {"agree": 12, "disagree": 0, "too_close_to_tell": 9}, "mean_difference": 0.291, "mean_absolute_difference_as_percent_of_the_mean_size": 11.4, "mean_absolute_difference_in_changes_between_members_as_percent_of_their_mean_size": 38.5}, "HISS against r²SCAN": {"on_each_member's_sign": {"agree": 7, "disagree": 0}, "on_each_pair's_order": {"agree": 10, "disagree": 0, "too_close_to_tell": 11}, "mean_difference": 0.587, "mean_absolute_difference_as_percent_of_the_mean_size": 23.0, "mean_absolute_difference_in_changes_between_members_as_percent_of_their_mean_size": 30.2}, "HSE06, relaxed against r²SCAN": {"on_each_member's_sign": {"agree": 7, "disagree": 0}, "on_each_pair's_order": {"agree": 12, "disagree": 0, "too_close_to_tell": 9}, "mean_difference": 0.0257, "mean_absolute_difference_as_percent_of_the_mean_size": 1.5, "mean_absolute_difference_in_changes_between_members_as_percent_of_their_mean_size": 21.8}}}, {"quantity": "the mean over sites of the formation energy at charge −1, in eV", "methods_and_checks": ["Plane-wave PAW DFT, in periodic amorphous cells of about 72 metal atoms that a learned potential quenched and r²SCAN relaxed. r²SCAN found the structures, and the hybrids are single points there. DD-PBE0 has 1/ε∞ of exact exchange, and HISS is a double range-separated hybrid. \"HSE06, relaxed\" is no single point, but has each structure converged again in HSE06. At each charge DFT relaxed starting structures about the site, and for a full shell that stayed there a learned potential proposed more. The lowest form at the site was taken, which needn't be the lowest in the cell. Where hops were searched, it then settled, step by step, into any lower minimum that it reaches with its electrons kept, either over less than 0.2 eV or, if that minimum is no hop away, by a way no higher than its lowest hop. Values are for the settled form unless they say otherwise. Only forms with the H on metal were searched, and a hydroxyl beside trapped electrons may lie lower. Further electrons count as the defect's if a metal within 4.2 Å of the H has a good share of them, so their trap may be a new bond beside it. Some starts at −1 moved metals or an O by 1 to 3 Å to make room for one, and how fast such a form arises is unknown. The learned potential followed up only the first round of those starts, and only where that gave a new or lower form. A formation energy has the Fermi level at the conduction edge, counts O from ½O₂ and H from ½H₂ at rest, and has Kumagai and Oba's correction for a charge's images. A level (q/q′) is the Fermi level at which those charges tie. Levels are counted from the same method's conduction edge in the perfect cell, with its atoms at rest, so a negative one is in the gap and a positive one in the band. A site that has no such form, as one that traps nothing, has no value. Two sites of a cell that give the same values, as where they lead to one form, count once. The methods share their sites, so they can agree on a difference that is only the sites' scatter, and the margin is only about one standard error of a difference. From each method's conduction edge, 29 levels lay on average 0.57 eV higher in r²SCAN than in the RPA with G₀W₀'s edge, and 0.40 higher in HSE06 (19 and 14% of G₀W₀'s gap). DD-PBE0's and HISS's differed from the RPA's by 2 and 5% of it (root mean squares), though their gaps are 17% wider. In a larger sample r²SCAN's offset from the RPA was about 60% greater in Ga₂O₃ than in In-rich films, and HSE06's 35% (from seven and eight levels), so both probably understate a fall in levels with Ga. Shallow forms may ionise in a larger cell, and are commonest in films with little Ga. We found no measured thermodynamic level or formation energy of this defect in an amorphous film, so those and their trends with composition are unchecked. In crystalline ZnO, r²SCAN makes H on an O site a shallow donor, as is observed. Five of hydrogen's harmonic wavenumbers in crystalline ZnO and In₂O₃ were 5.3% from measured ones in r²SCAN (root mean square, with the stretches' anharmonicity taken out), which just misses our bar of 5%. This defect's two were 8% low and 5% high. HSE06's gap of amorphous InGaZnO₄ is 21% under measured ones, and DD-PBE0's and HISS's are 8 to 9% over."], "members": [{"member": "In:Ga:Zn = 1:0:0, cooled at 30 K/ps", "note": "Over 15 of 21 sites, with a standard error of about 0.12. At 13 of those 15 sites it rests on a form that is shallow in r²SCAN, with a filled level over the conduction edge or within 0.3 eV of it, and half or more of such forms ionised in a larger cell.", "r²SCAN": 5.15, "HSE06": 4.83, "DD-PBE0": 4.56, "HISS": 4.89, "HSE06, relaxed": 4.76}, {"member": "In:Ga:Zn = 5:0:1, cooled at 30 K/ps", "note": "Over 19 of 21 sites, with a standard error of about 0.12. At 1 of the film's sites the form at charge −1 lies over 1 eV above another trap that its search found, and such sites raise the mean. At 17 of those 19 sites it rests on a form that is shallow in r²SCAN, with a filled level over the conduction edge or within 0.3 eV of it, and half or more of such forms ionised in a larger cell.", "r²SCAN": 4.93, "HSE06": 4.55, "DD-PBE0": 4.28, "HISS": 4.55, "HSE06, relaxed": 4.49}, {"member": "In:Ga:Zn = 2:0:1, cooled at 30 K/ps", "note": "Over 19 of 24 sites, with a standard error of about 0.11. At 16 of those 19 sites it rests on a form that is shallow in r²SCAN, with a filled level over the conduction edge or within 0.3 eV of it, and half or more of such forms ionised in a larger cell.", "r²SCAN": 4.75, "HSE06": 4.4, "DD-PBE0": 4.12, "HISS": 4.44, "HSE06, relaxed": 4.36}, {"member": "In:Ga:Zn = 1:0:1, cooled at 10 K/ps", "note": "Over 19 of 21 sites, with a standard error of about 0.14. At 15 of those 19 sites it rests on a form that is shallow in r²SCAN, with a filled level over the conduction edge or within 0.3 eV of it, and half or more of such forms ionised in a larger cell.", "r²SCAN": 4.86, "HSE06": 4.52, "DD-PBE0": 4.24, "HISS": 4.58, "HSE06, relaxed": 4.47}, {"member": "In:Ga:Zn = 1:0:2, cooled at 10 K/ps", "note": "Over 21 of 21 sites, with a standard error of about 0.09. At 17 of those 21 sites it rests on a form that is shallow in r²SCAN, with a filled level over the conduction edge or within 0.3 eV of it, and half or more of such forms ionised in a larger cell.", "r²SCAN": 4.74, "HSE06": 4.4, "DD-PBE0": 4.11, "HISS": 4.46, "HSE06, relaxed": 4.35}, {"member": "In:Ga:Zn = 1:0:3, cooled at 30 K/ps", "note": "Over 20 of 21 sites, with a standard error of about 0.08. At 20 of those 20 sites it rests on a form that is shallow in r²SCAN, with a filled level over the conduction edge or within 0.3 eV of it, and half or more of such forms ionised in a larger cell.", "r²SCAN": 5.09, "HSE06": 4.78, "DD-PBE0": 4.48, "HISS": 4.85, "HSE06, relaxed": 4.74}, {"member": "In:Ga:Zn = 1:0:5, cooled at 30 K/ps", "note": "Over 18 of 18 sites, with a standard error of about 0.13. At 1 of the film's sites the form at charge −1 lies over 1 eV above another trap that its search found, and such sites raise the mean. At 15 of those 18 sites it rests on a form that is shallow in r²SCAN, with a filled level over the conduction edge or within 0.3 eV of it, and half or more of such forms ionised in a larger cell.", "r²SCAN": 4.77, "HSE06": 4.4, "DD-PBE0": 4.1, "HISS": 4.41, "HSE06, relaxed": 4.37}], "agreement": {"margin": 0.2, "all methods": {"on_each_member's_sign": {"agree": 7, "disagree": 0}, "on_each_pair's_order": {"agree": 9, "disagree": 0, "too_close_to_tell": 12}}, "HSE06 against r²SCAN": {"on_each_member's_sign": {"agree": 7, "disagree": 0}, "on_each_pair's_order": {"agree": 9, "disagree": 0, "too_close_to_tell": 12}, "mean_difference": -0.344, "mean_absolute_difference_as_percent_of_the_mean_size": 7.0, "mean_absolute_difference_in_changes_between_members_as_percent_of_their_mean_size": null}, "DD-PBE0 against r²SCAN": {"on_each_member's_sign": {"agree": 7, "disagree": 0}, "on_each_pair's_order": {"agree": 9, "disagree": 0, "too_close_to_tell": 12}, "mean_difference": -0.629, "mean_absolute_difference_as_percent_of_the_mean_size": 12.8, "mean_absolute_difference_in_changes_between_members_as_percent_of_their_mean_size": null}, "HISS against r²SCAN": {"on_each_member's_sign": {"agree": 7, "disagree": 0}, "on_each_pair's_order": {"agree": 9, "disagree": 0, "too_close_to_tell": 12}, "mean_difference": -0.301, "mean_absolute_difference_as_percent_of_the_mean_size": 6.2, "mean_absolute_difference_in_changes_between_members_as_percent_of_their_mean_size": null}, "HSE06, relaxed against r²SCAN": {"on_each_member's_sign": {"agree": 7, "disagree": 0}, "on_each_pair's_order": {"agree": 9, "disagree": 0, "too_close_to_tell": 12}, "mean_difference": -0.393, "mean_absolute_difference_as_percent_of_the_mean_size": 8.0, "mean_absolute_difference_in_changes_between_members_as_percent_of_their_mean_size": null}}}, {"quantity": "the mean over sites of the trapped electrons' Kohn–Sham level, where it's the highest filled one, at charge −1, from the conduction edge, in eV", "methods_and_checks": ["Plane-wave PAW DFT, in periodic amorphous cells of about 72 metal atoms that a learned potential quenched and r²SCAN relaxed. r²SCAN found the structures, and the hybrids are single points there. DD-PBE0 has 1/ε∞ of exact exchange, and HISS is a double range-separated hybrid. \"HSE06, relaxed\" is no single point, but has each structure converged again in HSE06. At each charge DFT relaxed starting structures about the site, and for a full shell that stayed there a learned potential proposed more. The lowest form at the site was taken, which needn't be the lowest in the cell. Where hops were searched, it then settled, step by step, into any lower minimum that it reaches with its electrons kept, either over less than 0.2 eV or, if that minimum is no hop away, by a way no higher than its lowest hop. Values are for the settled form unless they say otherwise. Only forms with the H on metal were searched, and a hydroxyl beside trapped electrons may lie lower. Further electrons count as the defect's if a metal within 4.2 Å of the H has a good share of them, so their trap may be a new bond beside it. Some starts at −1 moved metals or an O by 1 to 3 Å to make room for one, and how fast such a form arises is unknown. The learned potential followed up only the first round of those starts, and only where that gave a new or lower form. A formation energy has the Fermi level at the conduction edge, counts O from ½O₂ and H from ½H₂ at rest, and has Kumagai and Oba's correction for a charge's images. A level (q/q′) is the Fermi level at which those charges tie. Levels are counted from the same method's conduction edge in the perfect cell, with its atoms at rest, so a negative one is in the gap and a positive one in the band. A site that has no such form, as one that traps nothing, has no value. Two sites of a cell that give the same values, as where they lead to one form, count once. The methods share their sites, so they can agree on a difference that is only the sites' scatter, and the margin is only about one standard error of a difference. From each method's conduction edge, 29 levels lay on average 0.57 eV higher in r²SCAN than in the RPA with G₀W₀'s edge, and 0.40 higher in HSE06 (19 and 14% of G₀W₀'s gap). DD-PBE0's and HISS's differed from the RPA's by 2 and 5% of it (root mean squares), though their gaps are 17% wider. In a larger sample r²SCAN's offset from the RPA was about 60% greater in Ga₂O₃ than in In-rich films, and HSE06's 35% (from seven and eight levels), so both probably understate a fall in levels with Ga. Shallow forms may ionise in a larger cell, and are commonest in films with little Ga. We found no measured thermodynamic level or formation energy of this defect in an amorphous film, so those and their trends with composition are unchecked. In crystalline ZnO, r²SCAN makes H on an O site a shallow donor, as is observed. Five of hydrogen's harmonic wavenumbers in crystalline ZnO and In₂O₃ were 5.3% from measured ones in r²SCAN (root mean square, with the stretches' anharmonicity taken out), which just misses our bar of 5%. This defect's two were 8% low and 5% high. HSE06's gap of amorphous InGaZnO₄ is 21% under measured ones, and DD-PBE0's and HISS's are 8 to 9% over."], "members": [{"member": "In:Ga:Zn = 1:0:0, cooled at 30 K/ps", "note": "Over 15 of 21 sites, with a standard error of about 0.10. It leaves out any site whose level is buried in the valence band in one of these methods, and so may be too shallow. At 13 of those 15 sites it rests on a form that is shallow in r²SCAN, with a filled level over the conduction edge or within 0.3 eV of it, and half or more of such forms ionised in a larger cell.", "r²SCAN": 0.07, "HSE06": -0.36, "DD-PBE0": -0.94, "HISS": -0.78, "HSE06, relaxed": -0.55}, {"member": "In:Ga:Zn = 5:0:1, cooled at 30 K/ps", "note": "Over 19 of 21 sites, with a standard error of about 0.06. It leaves out any site whose level is buried in the valence band in one of these methods, and so may be too shallow. At 17 of those 19 sites it rests on a form that is shallow in r²SCAN, with a filled level over the conduction edge or within 0.3 eV of it, and half or more of such forms ionised in a larger cell.", "r²SCAN": 0.01, "HSE06": -0.48, "DD-PBE0": -1.08, "HISS": -0.96, "HSE06, relaxed": -0.63}, {"member": "In:Ga:Zn = 2:0:1, cooled at 30 K/ps", "note": "Over 19 of 24 sites, with a standard error of about 0.08. It leaves out any site whose level is buried in the valence band in one of these methods, and so may be too shallow. At 16 of those 19 sites it rests on a form that is shallow in r²SCAN, with a filled level over the conduction edge or within 0.3 eV of it, and half or more of such forms ionised in a larger cell.", "r²SCAN": -0.02, "HSE06": -0.54, "DD-PBE0": -1.16, "HISS": -1.03, "HSE06, relaxed": -0.67}, {"member": "In:Ga:Zn = 1:0:1, cooled at 10 K/ps", "note": "Over 19 of 21 sites, with a standard error of about 0.08. It leaves out any site whose level is buried in the valence band in one of these methods, and so may be too shallow. At 15 of those 19 sites it rests on a form that is shallow in r²SCAN, with a filled level over the conduction edge or within 0.3 eV of it, and half or more of such forms ionised in a larger cell.", "r²SCAN": -0.04, "HSE06": -0.59, "DD-PBE0": -1.22, "HISS": -1.08, "HSE06, relaxed": -0.69}, {"member": "In:Ga:Zn = 1:0:2, cooled at 10 K/ps", "note": "Over 20 of 21 sites, with a standard error of about 0.09. It leaves out any site whose level is buried in the valence band in one of these methods, and so may be too shallow. At 17 of those 20 sites it rests on a form that is shallow in r²SCAN, with a filled level over the conduction edge or within 0.3 eV of it, and half or more of such forms ionised in a larger cell.", "r²SCAN": 0.12, "HSE06": -0.41, "DD-PBE0": -1.04, "HISS": -0.85, "HSE06, relaxed": -0.54}, {"member": "In:Ga:Zn = 1:0:3, cooled at 30 K/ps", "note": "Over 20 of 21 sites, with a standard error of about 0.06. It leaves out any site whose level is buried in the valence band in one of these methods, and so may be too shallow. At 20 of those 20 sites it rests on a form that is shallow in r²SCAN, with a filled level over the conduction edge or within 0.3 eV of it, and half or more of such forms ionised in a larger cell.", "r²SCAN": 0.01, "HSE06": -0.59, "DD-PBE0": -1.25, "HISS": -1.09, "HSE06, relaxed": -0.63}, {"member": "In:Ga:Zn = 1:0:5, cooled at 30 K/ps", "note": "Over 17 of 18 sites, with a standard error of about 0.08. It leaves out any site whose level is buried in the valence band in one of these methods, and so may be too shallow. At 15 of those 17 sites it rests on a form that is shallow in r²SCAN, with a filled level over the conduction edge or within 0.3 eV of it, and half or more of such forms ionised in a larger cell.", "r²SCAN": 0.13, "HSE06": -0.44, "DD-PBE0": -1.11, "HISS": -0.91, "HSE06, relaxed": -0.5}], "agreement": {"margin": 0.15, "all methods": {"on_each_member's_sign": {"agree": 0, "disagree": 0, "too_close_to_tell": 7}, "on_each_pair's_order": {"agree": 0, "disagree": 0, "too_close_to_tell": 21}}, "HSE06 against r²SCAN": {"on_each_member's_sign": {"agree": 0, "disagree": 0, "too_close_to_tell": 7}, "on_each_pair's_order": {"agree": 1, "disagree": 0, "too_close_to_tell": 20}, "mean_difference": -0.527, "mean_absolute_difference_as_percent_of_the_mean_size": null, "mean_absolute_difference_in_changes_between_members_as_percent_of_their_mean_size": null}, "DD-PBE0 against r²SCAN": {"on_each_member's_sign": {"agree": 0, "disagree": 0, "too_close_to_tell": 7}, "on_each_pair's_order": {"agree": 1, "disagree": 0, "too_close_to_tell": 20}, "mean_difference": -1.15, "mean_absolute_difference_as_percent_of_the_mean_size": null, "mean_absolute_difference_in_changes_between_members_as_percent_of_their_mean_size": null}, "HISS against r²SCAN": {"on_each_member's_sign": {"agree": 0, "disagree": 0, "too_close_to_tell": 7}, "on_each_pair's_order": {"agree": 2, "disagree": 0, "too_close_to_tell": 19}, "mean_difference": -0.997, "mean_absolute_difference_as_percent_of_the_mean_size": null, "mean_absolute_difference_in_changes_between_members_as_percent_of_their_mean_size": null}, "HSE06, relaxed against r²SCAN": {"on_each_member's_sign": {"agree": 0, "disagree": 0, "too_close_to_tell": 7}, "on_each_pair's_order": {"agree": 1, "disagree": 0, "too_close_to_tell": 20}, "mean_difference": -0.641, "mean_absolute_difference_as_percent_of_the_mean_size": null, "mean_absolute_difference_in_changes_between_members_as_percent_of_their_mean_size": null}}}, {"quantity": "the mean over sites of the energy of filling the same site's vacancy from H₂, from charge 0 to +1, for each H and with electrons at the conduction edge, in eV", "methods_and_checks": ["Plane-wave PAW DFT, in periodic amorphous cells of about 72 metal atoms that a learned potential quenched and r²SCAN relaxed. r²SCAN found the structures, and the hybrids are single points there. DD-PBE0 has 1/ε∞ of exact exchange, and HISS is a double range-separated hybrid. \"HSE06, relaxed\" is no single point, but has each structure converged again in HSE06. At each charge DFT relaxed starting structures about the site, and for a full shell that stayed there a learned potential proposed more. The lowest form at the site was taken, which needn't be the lowest in the cell. Where hops were searched, it then settled, step by step, into any lower minimum that it reaches with its electrons kept, either over less than 0.2 eV or, if that minimum is no hop away, by a way no higher than its lowest hop. Values are for the settled form unless they say otherwise. Only forms with the H on metal were searched, and a hydroxyl beside trapped electrons may lie lower. Further electrons count as the defect's if a metal within 4.2 Å of the H has a good share of them, so their trap may be a new bond beside it. Some starts at −1 moved metals or an O by 1 to 3 Å to make room for one, and how fast such a form arises is unknown. The learned potential followed up only the first round of those starts, and only where that gave a new or lower form. A formation energy has the Fermi level at the conduction edge, counts O from ½O₂ and H from ½H₂ at rest, and has Kumagai and Oba's correction for a charge's images. A level (q/q′) is the Fermi level at which those charges tie. Levels are counted from the same method's conduction edge in the perfect cell, with its atoms at rest, so a negative one is in the gap and a positive one in the band. A site that has no such form, as one that traps nothing, has no value. Two sites of a cell that give the same values, as where they lead to one form, count once. The methods share their sites, so they can agree on a difference that is only the sites' scatter, and the margin is only about one standard error of a difference. From each method's conduction edge, 29 levels lay on average 0.57 eV higher in r²SCAN than in the RPA with G₀W₀'s edge, and 0.40 higher in HSE06 (19 and 14% of G₀W₀'s gap). DD-PBE0's and HISS's differed from the RPA's by 2 and 5% of it (root mean squares), though their gaps are 17% wider. In a larger sample r²SCAN's offset from the RPA was about 60% greater in Ga₂O₃ than in In-rich films, and HSE06's 35% (from seven and eight levels), so both probably understate a fall in levels with Ga. Shallow forms may ionise in a larger cell, and are commonest in films with little Ga. We found no measured thermodynamic level or formation energy of this defect in an amorphous film, so those and their trends with composition are unchecked. In crystalline ZnO, r²SCAN makes H on an O site a shallow donor, as is observed. Five of hydrogen's harmonic wavenumbers in crystalline ZnO and In₂O₃ were 5.3% from measured ones in r²SCAN (root mean square, with the stretches' anharmonicity taken out), which just misses our bar of 5%. This defect's two were 8% low and 5% high. HSE06's gap of amorphous InGaZnO₄ is 21% under measured ones, and DD-PBE0's and HISS's are 8 to 9% over."], "members": [{"member": "In:Ga:Zn = 1:0:0, cooled at 30 K/ps", "note": "Over 15 of 21 sites, with a standard error of about 0.08.", "r²SCAN": -0.89, "HSE06": -0.76, "DD-PBE0": -0.49, "HISS": -0.64}, {"member": "In:Ga:Zn = 5:0:1, cooled at 30 K/ps", "note": "Over 14 of 21 sites, with a standard error of about 0.16.", "r²SCAN": -1.01, "HSE06": -0.86, "DD-PBE0": -0.6, "HISS": -0.78, "HSE06, relaxed": -0.81}, {"member": "In:Ga:Zn = 2:0:1, cooled at 30 K/ps", "note": "Over 17 of 24 sites, with a standard error of about 0.11.", "r²SCAN": -0.9, "HSE06": -0.7, "DD-PBE0": -0.42, "HISS": -0.55}, {"member": "In:Ga:Zn = 1:0:1, cooled at 10 K/ps", "note": "Over 17 of 21 sites, with a standard error of about 0.08.", "r²SCAN": -0.8, "HSE06": -0.59, "DD-PBE0": -0.3, "HISS": -0.44, "HSE06, relaxed": -0.55}, {"member": "In:Ga:Zn = 1:0:2, cooled at 10 K/ps", "note": "Over 17 of 21 sites, with a standard error of about 0.09.", "r²SCAN": -0.81, "HSE06": -0.59, "DD-PBE0": -0.3, "HISS": -0.45, "HSE06, relaxed": -0.55}, {"member": "In:Ga:Zn = 1:0:3, cooled at 30 K/ps", "note": "Over 15 of 21 sites, with a standard error of about 0.06.", "r²SCAN": -0.89, "HSE06": -0.67, "DD-PBE0": -0.38, "HISS": -0.55, "HSE06, relaxed": -0.64}, {"member": "In:Ga:Zn = 1:0:5, cooled at 30 K/ps", "note": "Over 13 of 18 sites, with a standard error of about 0.09.", "r²SCAN": -0.91, "HSE06": -0.7, "DD-PBE0": -0.41, "HISS": -0.61, "HSE06, relaxed": -0.68}], "agreement": {"margin": 0.23, "all methods": {"on_each_member's_sign": {"agree": 7, "disagree": 0}, "on_each_pair's_order": {"agree": 0, "disagree": 0, "too_close_to_tell": 21}}, "HSE06 against r²SCAN": {"on_each_member's_sign": {"agree": 7, "disagree": 0}, "on_each_pair's_order": {"agree": 0, "disagree": 0, "too_close_to_tell": 21}, "mean_difference": 0.191, "mean_absolute_difference_as_percent_of_the_mean_size": 21.6, "mean_absolute_difference_in_changes_between_members_as_percent_of_their_mean_size": null}, "DD-PBE0 against r²SCAN": {"on_each_member's_sign": {"agree": 7, "disagree": 0}, "on_each_pair's_order": {"agree": 0, "disagree": 0, "too_close_to_tell": 21}, "mean_difference": 0.473, "mean_absolute_difference_as_percent_of_the_mean_size": 53.3, "mean_absolute_difference_in_changes_between_members_as_percent_of_their_mean_size": null}, "HISS against r²SCAN": {"on_each_member's_sign": {"agree": 7, "disagree": 0}, "on_each_pair's_order": {"agree": 0, "disagree": 0, "too_close_to_tell": 21}, "mean_difference": 0.313, "mean_absolute_difference_as_percent_of_the_mean_size": 35.3, "mean_absolute_difference_in_changes_between_members_as_percent_of_their_mean_size": null}, "HSE06, relaxed against r²SCAN": {"on_each_member's_sign": {"agree": 5, "disagree": 0}, "on_each_pair's_order": {"agree": 0, "disagree": 0, "too_close_to_tell": 10}, "mean_difference": 0.238, "mean_absolute_difference_as_percent_of_the_mean_size": 26.9, "mean_absolute_difference_in_changes_between_members_as_percent_of_their_mean_size": null}}}, {"quantity": "the mean over sites of the energy of filling the same site's vacancy from H₂, from charge +2 to +1, for each H and with electrons at the conduction edge, in eV", "methods_and_checks": ["Plane-wave PAW DFT, in periodic amorphous cells of about 72 metal atoms that a learned potential quenched and r²SCAN relaxed. r²SCAN found the structures, and the hybrids are single points there. DD-PBE0 has 1/ε∞ of exact exchange, and HISS is a double range-separated hybrid. \"HSE06, relaxed\" is no single point, but has each structure converged again in HSE06. At each charge DFT relaxed starting structures about the site, and for a full shell that stayed there a learned potential proposed more. The lowest form at the site was taken, which needn't be the lowest in the cell. Where hops were searched, it then settled, step by step, into any lower minimum that it reaches with its electrons kept, either over less than 0.2 eV or, if that minimum is no hop away, by a way no higher than its lowest hop. Values are for the settled form unless they say otherwise. Only forms with the H on metal were searched, and a hydroxyl beside trapped electrons may lie lower. Further electrons count as the defect's if a metal within 4.2 Å of the H has a good share of them, so their trap may be a new bond beside it. Some starts at −1 moved metals or an O by 1 to 3 Å to make room for one, and how fast such a form arises is unknown. The learned potential followed up only the first round of those starts, and only where that gave a new or lower form. A formation energy has the Fermi level at the conduction edge, counts O from ½O₂ and H from ½H₂ at rest, and has Kumagai and Oba's correction for a charge's images. A level (q/q′) is the Fermi level at which those charges tie. Levels are counted from the same method's conduction edge in the perfect cell, with its atoms at rest, so a negative one is in the gap and a positive one in the band. A site that has no such form, as one that traps nothing, has no value. Two sites of a cell that give the same values, as where they lead to one form, count once. The methods share their sites, so they can agree on a difference that is only the sites' scatter, and the margin is only about one standard error of a difference. From each method's conduction edge, 29 levels lay on average 0.57 eV higher in r²SCAN than in the RPA with G₀W₀'s edge, and 0.40 higher in HSE06 (19 and 14% of G₀W₀'s gap). DD-PBE0's and HISS's differed from the RPA's by 2 and 5% of it (root mean squares), though their gaps are 17% wider. In a larger sample r²SCAN's offset from the RPA was about 60% greater in Ga₂O₃ than in In-rich films, and HSE06's 35% (from seven and eight levels), so both probably understate a fall in levels with Ga. Shallow forms may ionise in a larger cell, and are commonest in films with little Ga. We found no measured thermodynamic level or formation energy of this defect in an amorphous film, so those and their trends with composition are unchecked. In crystalline ZnO, r²SCAN makes H on an O site a shallow donor, as is observed. Five of hydrogen's harmonic wavenumbers in crystalline ZnO and In₂O₃ were 5.3% from measured ones in r²SCAN (root mean square, with the stretches' anharmonicity taken out), which just misses our bar of 5%. This defect's two were 8% low and 5% high. HSE06's gap of amorphous InGaZnO₄ is 21% under measured ones, and DD-PBE0's and HISS's are 8 to 9% over."], "members": [{"member": "In:Ga:Zn = 1:0:0, cooled at 30 K/ps", "note": "Over 18 of 21 sites, with a standard error of about 0.08.", "r²SCAN": 0.36, "HSE06": 0.25, "DD-PBE0": -0.03, "HISS": -0.21, "HSE06, relaxed": 0.23}, {"member": "In:Ga:Zn = 5:0:1, cooled at 30 K/ps", "note": "Over 15 of 21 sites, with a standard error of about 0.13.", "r²SCAN": 0.13, "HSE06": 0.01, "DD-PBE0": -0.28, "HISS": -0.45, "HSE06, relaxed": -0.02}, {"member": "In:Ga:Zn = 2:0:1, cooled at 30 K/ps", "note": "Over 23 of 24 sites, with a standard error of about 0.11.", "r²SCAN": 0.25, "HSE06": 0.09, "DD-PBE0": -0.2, "HISS": -0.35}, {"member": "In:Ga:Zn = 1:0:1, cooled at 10 K/ps", "note": "Over 18 of 21 sites, with a standard error of about 0.09.", "r²SCAN": -0.15, "HSE06": -0.3, "DD-PBE0": -0.61, "HISS": -0.77, "HSE06, relaxed": -0.33}, {"member": "In:Ga:Zn = 1:0:2, cooled at 10 K/ps", "note": "Over 17 of 21 sites, with a standard error of about 0.11.", "r²SCAN": -0.05, "HSE06": -0.24, "DD-PBE0": -0.55, "HISS": -0.72, "HSE06, relaxed": -0.27}, {"member": "In:Ga:Zn = 1:0:3, cooled at 30 K/ps", "note": "Over 15 of 21 sites, with a standard error of about 0.09.", "r²SCAN": -0.18, "HSE06": -0.38, "DD-PBE0": -0.7, "HISS": -0.84, "HSE06, relaxed": -0.4}, {"member": "In:Ga:Zn = 1:0:5, cooled at 30 K/ps", "note": "Over 12 of 18 sites, with a standard error of about 0.13.", "r²SCAN": -0.27, "HSE06": -0.49, "DD-PBE0": -0.81, "HISS": -0.94, "HSE06, relaxed": -0.5}], "agreement": {"margin": 0.18, "all methods": {"on_each_member's_sign": {"agree": 1, "disagree": 2, "too_close_to_tell": 4}, "on_each_pair's_order": {"agree": 13, "disagree": 0, "too_close_to_tell": 8}}, "HSE06 against r²SCAN": {"on_each_member's_sign": {"agree": 2, "disagree": 0, "too_close_to_tell": 5}, "on_each_pair's_order": {"agree": 13, "disagree": 0, "too_close_to_tell": 8}, "mean_difference": -0.164, "mean_absolute_difference_as_percent_of_the_mean_size": 82.7, "mean_absolute_difference_in_changes_between_members_as_percent_of_their_mean_size": 17.5}, "DD-PBE0 against r²SCAN": {"on_each_member's_sign": {"agree": 1, "disagree": 1, "too_close_to_tell": 5}, "on_each_pair's_order": {"agree": 13, "disagree": 0, "too_close_to_tell": 8}, "mean_difference": -0.467, "mean_absolute_difference_as_percent_of_the_mean_size": 235.3, "mean_absolute_difference_in_changes_between_members_as_percent_of_their_mean_size": 23.8}, "HISS against r²SCAN": {"on_each_member's_sign": {"agree": 1, "disagree": 2, "too_close_to_tell": 4}, "on_each_pair's_order": {"agree": 13, "disagree": 0, "too_close_to_tell": 8}, "mean_difference": -0.624, "mean_absolute_difference_as_percent_of_the_mean_size": 314.4, "mean_absolute_difference_in_changes_between_members_as_percent_of_their_mean_size": 17.8}, "HSE06, relaxed against r²SCAN": {"on_each_member's_sign": {"agree": 2, "disagree": 0, "too_close_to_tell": 4}, "on_each_pair's_order": {"agree": 9, "disagree": 0, "too_close_to_tell": 6}, "mean_difference": -0.188, "mean_absolute_difference_as_percent_of_the_mean_size": 99.1, "mean_absolute_difference_in_changes_between_members_as_percent_of_their_mean_size": 17.9}}}, {"quantity": "the mean over sites of the barrier of the lowest hop found at charge +1 (from H on metal to a hydroxyl), in eV", "methods_and_checks": ["Plane-wave PAW DFT, in periodic amorphous cells of about 72 metal atoms that a learned potential quenched and r²SCAN relaxed. r²SCAN found the structures, and the hybrids are single points there. DD-PBE0 has 1/ε∞ of exact exchange, and HISS is a double range-separated hybrid. \"HSE06, relaxed\" is no single point, but has each structure converged again in HSE06. At each charge DFT relaxed starting structures about the site, and for a full shell that stayed there a learned potential proposed more. The lowest form at the site was taken, which needn't be the lowest in the cell. Where hops were searched, it then settled, step by step, into any lower minimum that it reaches with its electrons kept, either over less than 0.2 eV or, if that minimum is no hop away, by a way no higher than its lowest hop. Values are for the settled form unless they say otherwise. Only forms with the H on metal were searched, and a hydroxyl beside trapped electrons may lie lower. Further electrons count as the defect's if a metal within 4.2 Å of the H has a good share of them, so their trap may be a new bond beside it. Some starts at −1 moved metals or an O by 1 to 3 Å to make room for one, and how fast such a form arises is unknown. The learned potential followed up only the first round of those starts, and only where that gave a new or lower form. A hop moves an O or H by over 1.5 Å to another site, or changes what an H is bonded to. It keeps any trapped electrons at every minimum and saddle on its way, and in r²SCAN has a barrier back of at least 0.15 eV. Its barrier is r²SCAN's highest saddle over the start, with no zero-point energy or correction for images. Where it has several, those within 0.1 eV of that one were tested too, and some lower ones, as where its prefactor is large. Its rate adds the waiting time over any of them that lengthens the wait by a quarter or more in some method. An untested one may still be the slowest. A rate is along that one way, and counts no time in any minimum but the start. A hop's end may fall further. A single hop may be undone, so these aren't the activation energies of diffusion. A hop is a site's lowest of its sort in r²SCAN, even where the defect would sooner ionise. A site has no value where none of that sort was converged, and may have none where its search suggests a lower one, so those that have one needn't be typical. Nor has it one in a method in which the hop is shallow, with a filled level at its start or a counted saddle over the conduction edge or within 0.3 eV of it. Two sites of a cell that give the same values, as where they lead to one form, count once. The methods share their sites, so they can agree on a difference that is only the sites' scatter, and the margin is only about one standard error of a difference. Against the RPA at the same structures, 36 barriers of defects with H were on average 12% lower in r²SCAN, and 7 to 8% in HSE06 and DD-PBE0, while HISS's scattered by 12%. For 24 of bare vacancies, the root mean square difference was 5% in HSE06 and DD-PBE0, 10% in r²SCAN and 14% in HISS. Converged again in cells eight times as large, in r²SCAN at the lower cutoff, 61 barriers moved by 0.10 eV (root mean square; 12% of their mean), and most where the defect rearranges the film widely. Nine more had saddles whose filled level lay over r²SCAN's conduction edge or within 0.3 eV of it, and at least four of those ionised. Even with their electrons kept at the defect, the nine fell by 25% on average (17% in HSE06 at those structures), and two by over 75%. We found no measured barrier or rate that is known to be this defect's, so these values are unchecked. Models of films' anneals and transistors' drift that were built on like calculations have missed their tests against measurements."], "members": [{"member": "In:Ga:Zn = 1:0:0, cooled at 30 K/ps", "note": "Over 13 of 21 sites, with a standard error of about 0.08. In r²SCAN the defect would probably ionise first at 4 of them.", "r²SCAN": 1.19, "HSE06": 1.24, "DD-PBE0": 1.25, "HISS": 1.46, "HSE06, relaxed": 1.24}, {"member": "In:Ga:Zn = 5:0:1, cooled at 30 K/ps", "note": "Over 15 of 21 sites, with a standard error of about 0.10. In r²SCAN the defect would probably ionise first at 7 of them.", "r²SCAN": 1.08, "HSE06": 1.14, "DD-PBE0": 1.15, "HISS": 1.38, "HSE06, relaxed": 1.14}, {"member": "In:Ga:Zn = 2:0:1, cooled at 30 K/ps", "note": "Over 14 of 24 sites, with a standard error of about 0.10. In r²SCAN the defect would probably ionise first at 4 of them.", "r²SCAN": 1.19, "HSE06": 1.23, "DD-PBE0": 1.24, "HISS": 1.41, "HSE06, relaxed": 1.24}, {"member": "In:Ga:Zn = 1:0:1, cooled at 10 K/ps", "note": "Over 17 of 21 sites, with a standard error of about 0.07. In r²SCAN the defect would probably ionise first at 2 of them.", "r²SCAN": 1.15, "HSE06": 1.2, "DD-PBE0": 1.21, "HISS": 1.41, "HSE06, relaxed": 1.2}, {"member": "In:Ga:Zn = 1:0:2, cooled at 10 K/ps", "note": "Over 20 of 21 sites, with a standard error of about 0.11. In r²SCAN the defect would probably ionise first at 1 of them.", "r²SCAN": 1.25, "HSE06": 1.3, "DD-PBE0": 1.31, "HISS": 1.51, "HSE06, relaxed": 1.3}, {"member": "In:Ga:Zn = 1:0:3, cooled at 30 K/ps", "note": "Over 18 of 21 sites, with a standard error of about 0.07. In r²SCAN the defect would probably ionise first at 4 of them.", "r²SCAN": 1.15, "HSE06": 1.22, "DD-PBE0": 1.24, "HISS": 1.45, "HSE06, relaxed": 1.22}, {"member": "In:Ga:Zn = 1:0:5, cooled at 30 K/ps", "note": "Over 15 of 18 sites, with a standard error of about 0.06. In r²SCAN the defect would probably ionise first at 1 of them.", "r²SCAN": 1.23, "HSE06": 1.3, "DD-PBE0": 1.32, "HISS": 1.55, "HSE06, relaxed": 1.3}], "agreement": {"margin": 0.15, "all methods": {"on_each_member's_sign": {"agree": 7, "disagree": 0}, "on_each_pair's_order": {"agree": 0, "disagree": 0, "too_close_to_tell": 21}}, "HSE06 against r²SCAN": {"on_each_member's_sign": {"agree": 7, "disagree": 0}, "on_each_pair's_order": {"agree": 1, "disagree": 0, "too_close_to_tell": 20}, "mean_difference": 0.0557, "mean_absolute_difference_as_percent_of_the_mean_size": 4.7, "mean_absolute_difference_in_changes_between_members_as_percent_of_their_mean_size": null}, "DD-PBE0 against r²SCAN": {"on_each_member's_sign": {"agree": 7, "disagree": 0}, "on_each_pair's_order": {"agree": 1, "disagree": 0, "too_close_to_tell": 20}, "mean_difference": 0.0686, "mean_absolute_difference_as_percent_of_the_mean_size": 5.8, "mean_absolute_difference_in_changes_between_members_as_percent_of_their_mean_size": null}, "HISS against r²SCAN": {"on_each_member's_sign": {"agree": 7, "disagree": 0}, "on_each_pair's_order": {"agree": 0, "disagree": 0, "too_close_to_tell": 21}, "mean_difference": 0.276, "mean_absolute_difference_as_percent_of_the_mean_size": 23.4, "mean_absolute_difference_in_changes_between_members_as_percent_of_their_mean_size": null}, "HSE06, relaxed against r²SCAN": {"on_each_member's_sign": {"agree": 7, "disagree": 0}, "on_each_pair's_order": {"agree": 1, "disagree": 0, "too_close_to_tell": 20}, "mean_difference": 0.0571, "mean_absolute_difference_as_percent_of_the_mean_size": 4.9, "mean_absolute_difference_in_changes_between_members_as_percent_of_their_mean_size": null}}}, {"quantity": "the mean over sites of log10 of the rate per second of the lowest hop found at charge +1 (from H on metal to a hydroxyl), at 400 °C", "methods_and_checks": ["Plane-wave PAW DFT, in periodic amorphous cells of about 72 metal atoms that a learned potential quenched and r²SCAN relaxed. r²SCAN found the structures, and the hybrids are single points there. DD-PBE0 has 1/ε∞ of exact exchange, and HISS is a double range-separated hybrid. \"HSE06, relaxed\" is no single point, but has each structure converged again in HSE06. At each charge DFT relaxed starting structures about the site, and for a full shell that stayed there a learned potential proposed more. The lowest form at the site was taken, which needn't be the lowest in the cell. Where hops were searched, it then settled, step by step, into any lower minimum that it reaches with its electrons kept, either over less than 0.2 eV or, if that minimum is no hop away, by a way no higher than its lowest hop. Values are for the settled form unless they say otherwise. Only forms with the H on metal were searched, and a hydroxyl beside trapped electrons may lie lower. Further electrons count as the defect's if a metal within 4.2 Å of the H has a good share of them, so their trap may be a new bond beside it. Some starts at −1 moved metals or an O by 1 to 3 Å to make room for one, and how fast such a form arises is unknown. The learned potential followed up only the first round of those starts, and only where that gave a new or lower form. A hop moves an O or H by over 1.5 Å to another site, or changes what an H is bonded to. It keeps any trapped electrons at every minimum and saddle on its way, and in r²SCAN has a barrier back of at least 0.15 eV. Its barrier is r²SCAN's highest saddle over the start, with no zero-point energy or correction for images. Where it has several, those within 0.1 eV of that one were tested too, and some lower ones, as where its prefactor is large. Its rate adds the waiting time over any of them that lengthens the wait by a quarter or more in some method. An untested one may still be the slowest. A rate is along that one way, and counts no time in any minimum but the start. A hop's end may fall further. A single hop may be undone, so these aren't the activation energies of diffusion. A hop is a site's lowest of its sort in r²SCAN, even where the defect would sooner ionise. A site has no value where none of that sort was converged, and may have none where its search suggests a lower one, so those that have one needn't be typical. Nor has it one in a method in which the hop is shallow, with a filled level at its start or a counted saddle over the conduction edge or within 0.3 eV of it. Rates are from harmonic transition-state theory with quantum modes and no thermal expansion, times Skodje and Truhlar's tunnelling factor for a parabolic barrier. A prefactor is one saddle's rate divided by exp(−barrier/kT), so it includes the zero-point energy, which the barrier leaves out. Every method's rate has r²SCAN's prefactor, in which any other mode within 15 cm⁻¹ of zero counts as 15. Two sites of a cell that give the same values, as where they lead to one form, count once. The methods share their sites, so they can agree on a difference that is only the sites' scatter, and the margin is only about one standard error of a difference. Against the RPA at the same structures, 36 barriers of defects with H were on average 12% lower in r²SCAN, and 7 to 8% in HSE06 and DD-PBE0, while HISS's scattered by 12%. For 24 of bare vacancies, the root mean square difference was 5% in HSE06 and DD-PBE0, 10% in r²SCAN and 14% in HISS. Converged again in cells eight times as large, in r²SCAN at the lower cutoff, 61 barriers moved by 0.10 eV (root mean square; 12% of their mean), and most where the defect rearranges the film widely. Nine more had saddles whose filled level lay over r²SCAN's conduction edge or within 0.3 eV of it, and at least four of those ionised. Even with their electrons kept at the defect, the nine fell by 25% on average (17% in HSE06 at those structures), and two by over 75%. We found no measured barrier or rate that is known to be this defect's, so these values are unchecked. Models of films' anneals and transistors' drift that were built on like calculations have missed their tests against measurements."], "members": [{"member": "In:Ga:Zn = 1:0:0, cooled at 30 K/ps", "note": "Over 13 of 21 sites, with a standard error of about 0.60. In r²SCAN the defect would probably ionise first at 4 of them.", "r²SCAN": 4.9, "HSE06": 4.5, "DD-PBE0": 4.4, "HISS": 2.8, "HSE06, relaxed": 4.5}, {"member": "In:Ga:Zn = 5:0:1, cooled at 30 K/ps", "note": "Over 15 of 21 sites, with a standard error of about 0.68. In r²SCAN the defect would probably ionise first at 7 of them.", "r²SCAN": 5.7, "HSE06": 5.3, "DD-PBE0": 5.2, "HISS": 3.5, "HSE06, relaxed": 5.3}, {"member": "In:Ga:Zn = 2:0:1, cooled at 30 K/ps", "note": "Over 14 of 24 sites, with a standard error of about 0.75. In r²SCAN the defect would probably ionise first at 4 of them.", "r²SCAN": 4.7, "HSE06": 4.4, "DD-PBE0": 4.3, "HISS": 3.0, "HSE06, relaxed": 4.4}, {"member": "In:Ga:Zn = 1:0:1, cooled at 10 K/ps", "note": "Over 17 of 21 sites, with a standard error of about 0.52. In r²SCAN the defect would probably ionise first at 2 of them.", "r²SCAN": 5.1, "HSE06": 4.8, "DD-PBE0": 4.7, "HISS": 3.2, "HSE06, relaxed": 4.8}, {"member": "In:Ga:Zn = 1:0:2, cooled at 10 K/ps", "note": "Over 20 of 21 sites, with a standard error of about 0.77. In r²SCAN the defect would probably ionise first at 1 of them.", "r²SCAN": 4.5, "HSE06": 4.2, "DD-PBE0": 4.1, "HISS": 2.6, "HSE06, relaxed": 4.2}, {"member": "In:Ga:Zn = 1:0:3, cooled at 30 K/ps", "note": "Over 18 of 21 sites, with a standard error of about 0.51. In r²SCAN the defect would probably ionise first at 4 of them.", "r²SCAN": 5.3, "HSE06": 4.7, "DD-PBE0": 4.6, "HISS": 3.0, "HSE06, relaxed": 4.7}, {"member": "In:Ga:Zn = 1:0:5, cooled at 30 K/ps", "note": "Over 15 of 18 sites, with a standard error of about 0.41. In r²SCAN the defect would probably ionise first at 1 of them.", "r²SCAN": 4.8, "HSE06": 4.3, "DD-PBE0": 4.2, "HISS": 2.4, "HSE06, relaxed": 4.3}], "agreement": {"margin": 1.09, "all methods": {"on_each_member's_sign": {"agree": 7, "disagree": 0}, "on_each_pair's_order": {"agree": 0, "disagree": 0, "too_close_to_tell": 21}}, "HSE06 against r²SCAN": {"on_each_member's_sign": {"agree": 7, "disagree": 0}, "on_each_pair's_order": {"agree": 1, "disagree": 0, "too_close_to_tell": 20}, "mean_difference": -0.4, "mean_absolute_difference_as_percent_of_the_mean_size": 8.0, "mean_absolute_difference_in_changes_between_members_as_percent_of_their_mean_size": null}, "DD-PBE0 against r²SCAN": {"on_each_member's_sign": {"agree": 7, "disagree": 0}, "on_each_pair's_order": {"agree": 1, "disagree": 0, "too_close_to_tell": 20}, "mean_difference": -0.5, "mean_absolute_difference_as_percent_of_the_mean_size": 10.0, "mean_absolute_difference_in_changes_between_members_as_percent_of_their_mean_size": null}, "HISS against r²SCAN": {"on_each_member's_sign": {"agree": 7, "disagree": 0}, "on_each_pair's_order": {"agree": 0, "disagree": 0, "too_close_to_tell": 21}, "mean_difference": -2.07, "mean_absolute_difference_as_percent_of_the_mean_size": 41.4, "mean_absolute_difference_in_changes_between_members_as_percent_of_their_mean_size": null}, "HSE06, relaxed against r²SCAN": {"on_each_member's_sign": {"agree": 7, "disagree": 0}, "on_each_pair's_order": {"agree": 1, "disagree": 0, "too_close_to_tell": 20}, "mean_difference": -0.4, "mean_absolute_difference_as_percent_of_the_mean_size": 8.0, "mean_absolute_difference_in_changes_between_members_as_percent_of_their_mean_size": null}}}, {"quantity": "the mean over sites of the barrier of the lowest hop found at charge +1 (H moves among the metals), in eV", "methods_and_checks": ["Plane-wave PAW DFT, in periodic amorphous cells of about 72 metal atoms that a learned potential quenched and r²SCAN relaxed. r²SCAN found the structures, and the hybrids are single points there. DD-PBE0 has 1/ε∞ of exact exchange, and HISS is a double range-separated hybrid. \"HSE06, relaxed\" is no single point, but has each structure converged again in HSE06. At each charge DFT relaxed starting structures about the site, and for a full shell that stayed there a learned potential proposed more. The lowest form at the site was taken, which needn't be the lowest in the cell. Where hops were searched, it then settled, step by step, into any lower minimum that it reaches with its electrons kept, either over less than 0.2 eV or, if that minimum is no hop away, by a way no higher than its lowest hop. Values are for the settled form unless they say otherwise. Only forms with the H on metal were searched, and a hydroxyl beside trapped electrons may lie lower. Further electrons count as the defect's if a metal within 4.2 Å of the H has a good share of them, so their trap may be a new bond beside it. Some starts at −1 moved metals or an O by 1 to 3 Å to make room for one, and how fast such a form arises is unknown. The learned potential followed up only the first round of those starts, and only where that gave a new or lower form. A hop moves an O or H by over 1.5 Å to another site, or changes what an H is bonded to. It keeps any trapped electrons at every minimum and saddle on its way, and in r²SCAN has a barrier back of at least 0.15 eV. Its barrier is r²SCAN's highest saddle over the start, with no zero-point energy or correction for images. Where it has several, those within 0.1 eV of that one were tested too, and some lower ones, as where its prefactor is large. Its rate adds the waiting time over any of them that lengthens the wait by a quarter or more in some method. An untested one may still be the slowest. A rate is along that one way, and counts no time in any minimum but the start. A hop's end may fall further. A single hop may be undone, so these aren't the activation energies of diffusion. A hop is a site's lowest of its sort in r²SCAN, even where the defect would sooner ionise. A site has no value where none of that sort was converged, and may have none where its search suggests a lower one, so those that have one needn't be typical. Nor has it one in a method in which the hop is shallow, with a filled level at its start or a counted saddle over the conduction edge or within 0.3 eV of it. Two sites of a cell that give the same values, as where they lead to one form, count once. The methods share their sites, so they can agree on a difference that is only the sites' scatter, and the margin is only about one standard error of a difference. Against the RPA at the same structures, 36 barriers of defects with H were on average 12% lower in r²SCAN, and 7 to 8% in HSE06 and DD-PBE0, while HISS's scattered by 12%. For 24 of bare vacancies, the root mean square difference was 5% in HSE06 and DD-PBE0, 10% in r²SCAN and 14% in HISS. Converged again in cells eight times as large, in r²SCAN at the lower cutoff, 61 barriers moved by 0.10 eV (root mean square; 12% of their mean), and most where the defect rearranges the film widely. Nine more had saddles whose filled level lay over r²SCAN's conduction edge or within 0.3 eV of it, and at least four of those ionised. Even with their electrons kept at the defect, the nine fell by 25% on average (17% in HSE06 at those structures), and two by over 75%. We found no measured barrier or rate that is known to be this defect's, so these values are unchecked. Models of films' anneals and transistors' drift that were built on like calculations have missed their tests against measurements."], "members": [{"member": "In:Ga:Zn = 1:0:0, cooled at 30 K/ps", "note": "Over 11 of 21 sites, with a standard error of about 0.15. In r²SCAN the defect would probably ionise first at 6 of them.", "r²SCAN": 1.57, "HSE06": 1.63, "DD-PBE0": 1.62, "HISS": 1.76, "HSE06, relaxed": 1.61}, {"member": "In:Ga:Zn = 5:0:1, cooled at 30 K/ps", "note": "Over 10 of 21 sites, with a standard error of about 0.19. In r²SCAN the defect would probably ionise first at 6 of them.", "r²SCAN": 1.53, "HSE06": 1.53, "DD-PBE0": 1.53, "HISS": 1.58, "HSE06, relaxed": 1.52}, {"member": "In:Ga:Zn = 2:0:1, cooled at 30 K/ps", "note": "Over 15 of 24 sites, with a standard error of about 0.11. In r²SCAN the defect would probably ionise first at 4 of them.", "r²SCAN": 1.25, "HSE06": 1.27, "DD-PBE0": 1.28, "HISS": 1.36, "HSE06, relaxed": 1.26}, {"member": "In:Ga:Zn = 1:0:1, cooled at 10 K/ps", "note": "Over 9 of 21 sites, with a standard error of about 0.17. In r²SCAN the defect would probably ionise first at 1 of them.", "r²SCAN": 1.37, "HSE06": 1.39, "DD-PBE0": 1.39, "HISS": 1.47, "HSE06, relaxed": 1.39}, {"member": "In:Ga:Zn = 1:0:2, cooled at 10 K/ps", "note": "Over 19 of 21 sites, with a standard error of about 0.16. In r²SCAN the defect would probably ionise first at 1 of them.", "r²SCAN": 1.59, "HSE06": 1.63, "DD-PBE0": 1.64, "HISS": 1.72, "HSE06, relaxed": 1.63}, {"member": "In:Ga:Zn = 1:0:3, cooled at 30 K/ps", "note": "Over 11 of 21 sites, with a standard error of about 0.17. In r²SCAN the defect would probably ionise first at 3 of them.", "r²SCAN": 1.28, "HSE06": 1.35, "DD-PBE0": 1.36, "HISS": 1.47, "HSE06, relaxed": 1.35}, {"member": "In:Ga:Zn = 1:0:5, cooled at 30 K/ps", "note": "Over 13 of 18 sites, with a standard error of about 0.17.", "r²SCAN": 1.21, "HSE06": 1.23, "DD-PBE0": 1.23, "HISS": 1.27, "HSE06, relaxed": 1.22}], "agreement": {"margin": 0.27, "all methods": {"on_each_member's_sign": {"agree": 7, "disagree": 0}, "on_each_pair's_order": {"agree": 5, "disagree": 0, "too_close_to_tell": 16}}, "HSE06 against r²SCAN": {"on_each_member's_sign": {"agree": 7, "disagree": 0}, "on_each_pair's_order": {"agree": 7, "disagree": 0, "too_close_to_tell": 14}, "mean_difference": 0.0329, "mean_absolute_difference_as_percent_of_the_mean_size": 2.3, "mean_absolute_difference_in_changes_between_members_as_percent_of_their_mean_size": null}, "DD-PBE0 against r²SCAN": {"on_each_member's_sign": {"agree": 7, "disagree": 0}, "on_each_pair's_order": {"agree": 6, "disagree": 0, "too_close_to_tell": 15}, "mean_difference": 0.0357, "mean_absolute_difference_as_percent_of_the_mean_size": 2.6, "mean_absolute_difference_in_changes_between_members_as_percent_of_their_mean_size": null}, "HISS against r²SCAN": {"on_each_member's_sign": {"agree": 7, "disagree": 0}, "on_each_pair's_order": {"agree": 6, "disagree": 0, "too_close_to_tell": 15}, "mean_difference": 0.119, "mean_absolute_difference_as_percent_of_the_mean_size": 8.5, "mean_absolute_difference_in_changes_between_members_as_percent_of_their_mean_size": null}, "HSE06, relaxed against r²SCAN": {"on_each_member's_sign": {"agree": 7, "disagree": 0}, "on_each_pair's_order": {"agree": 6, "disagree": 0, "too_close_to_tell": 15}, "mean_difference": 0.0257, "mean_absolute_difference_as_percent_of_the_mean_size": 2.0, "mean_absolute_difference_in_changes_between_members_as_percent_of_their_mean_size": null}}}, {"quantity": "the mean over sites of log10 of the rate per second of the lowest hop found at charge +1 (H moves among the metals), at 400 °C", "methods_and_checks": ["Plane-wave PAW DFT, in periodic amorphous cells of about 72 metal atoms that a learned potential quenched and r²SCAN relaxed. r²SCAN found the structures, and the hybrids are single points there. DD-PBE0 has 1/ε∞ of exact exchange, and HISS is a double range-separated hybrid. \"HSE06, relaxed\" is no single point, but has each structure converged again in HSE06. At each charge DFT relaxed starting structures about the site, and for a full shell that stayed there a learned potential proposed more. The lowest form at the site was taken, which needn't be the lowest in the cell. Where hops were searched, it then settled, step by step, into any lower minimum that it reaches with its electrons kept, either over less than 0.2 eV or, if that minimum is no hop away, by a way no higher than its lowest hop. Values are for the settled form unless they say otherwise. Only forms with the H on metal were searched, and a hydroxyl beside trapped electrons may lie lower. Further electrons count as the defect's if a metal within 4.2 Å of the H has a good share of them, so their trap may be a new bond beside it. Some starts at −1 moved metals or an O by 1 to 3 Å to make room for one, and how fast such a form arises is unknown. The learned potential followed up only the first round of those starts, and only where that gave a new or lower form. A hop moves an O or H by over 1.5 Å to another site, or changes what an H is bonded to. It keeps any trapped electrons at every minimum and saddle on its way, and in r²SCAN has a barrier back of at least 0.15 eV. Its barrier is r²SCAN's highest saddle over the start, with no zero-point energy or correction for images. Where it has several, those within 0.1 eV of that one were tested too, and some lower ones, as where its prefactor is large. Its rate adds the waiting time over any of them that lengthens the wait by a quarter or more in some method. An untested one may still be the slowest. A rate is along that one way, and counts no time in any minimum but the start. A hop's end may fall further. A single hop may be undone, so these aren't the activation energies of diffusion. A hop is a site's lowest of its sort in r²SCAN, even where the defect would sooner ionise. A site has no value where none of that sort was converged, and may have none where its search suggests a lower one, so those that have one needn't be typical. Nor has it one in a method in which the hop is shallow, with a filled level at its start or a counted saddle over the conduction edge or within 0.3 eV of it. Rates are from harmonic transition-state theory with quantum modes and no thermal expansion, times Skodje and Truhlar's tunnelling factor for a parabolic barrier. A prefactor is one saddle's rate divided by exp(−barrier/kT), so it includes the zero-point energy, which the barrier leaves out. Every method's rate has r²SCAN's prefactor, in which any other mode within 15 cm⁻¹ of zero counts as 15. Two sites of a cell that give the same values, as where they lead to one form, count once. The methods share their sites, so they can agree on a difference that is only the sites' scatter, and the margin is only about one standard error of a difference. Against the RPA at the same structures, 36 barriers of defects with H were on average 12% lower in r²SCAN, and 7 to 8% in HSE06 and DD-PBE0, while HISS's scattered by 12%. For 24 of bare vacancies, the root mean square difference was 5% in HSE06 and DD-PBE0, 10% in r²SCAN and 14% in HISS. Converged again in cells eight times as large, in r²SCAN at the lower cutoff, 61 barriers moved by 0.10 eV (root mean square; 12% of their mean), and most where the defect rearranges the film widely. Nine more had saddles whose filled level lay over r²SCAN's conduction edge or within 0.3 eV of it, and at least four of those ionised. Even with their electrons kept at the defect, the nine fell by 25% on average (17% in HSE06 at those structures), and two by over 75%. We found no measured barrier or rate that is known to be this defect's, so these values are unchecked. Models of films' anneals and transistors' drift that were built on like calculations have missed their tests against measurements."], "members": [{"member": "In:Ga:Zn = 1:0:0, cooled at 30 K/ps", "note": "Over 11 of 21 sites, with a standard error of about 1.14. In r²SCAN the defect would probably ionise first at 6 of them.", "r²SCAN": 1.8, "HSE06": 1.4, "DD-PBE0": 1.4, "HISS": 0.3, "HSE06, relaxed": 1.5}, {"member": "In:Ga:Zn = 5:0:1, cooled at 30 K/ps", "note": "Over 10 of 21 sites, with a standard error of about 1.45. In r²SCAN the defect would probably ionise first at 6 of them.", "r²SCAN": 1.4, "HSE06": 1.4, "DD-PBE0": 1.4, "HISS": 1.0, "HSE06, relaxed": 1.5}, {"member": "In:Ga:Zn = 2:0:1, cooled at 30 K/ps", "note": "Over 15 of 24 sites, with a standard error of about 0.80. In r²SCAN the defect would probably ionise first at 4 of them.", "r²SCAN": 4.2, "HSE06": 3.9, "DD-PBE0": 3.9, "HISS": 3.3, "HSE06, relaxed": 4.0}, {"member": "In:Ga:Zn = 1:0:1, cooled at 10 K/ps", "note": "Over 9 of 21 sites, with a standard error of about 1.17. In r²SCAN the defect would probably ionise first at 1 of them.", "r²SCAN": 3.2, "HSE06": 3.0, "DD-PBE0": 3.0, "HISS": 2.4, "HSE06, relaxed": 3.1}, {"member": "In:Ga:Zn = 1:0:2, cooled at 10 K/ps", "note": "Over 19 of 21 sites, with a standard error of about 1.15. In r²SCAN the defect would probably ionise first at 1 of them.", "r²SCAN": 1.7, "HSE06": 1.4, "DD-PBE0": 1.3, "HISS": 0.7, "HSE06, relaxed": 1.4}, {"member": "In:Ga:Zn = 1:0:3, cooled at 30 K/ps", "note": "Over 11 of 21 sites, with a standard error of about 1.17. In r²SCAN the defect would probably ionise first at 3 of them.", "r²SCAN": 4.1, "HSE06": 3.6, "DD-PBE0": 3.5, "HISS": 2.7, "HSE06, relaxed": 3.6}, {"member": "In:Ga:Zn = 1:0:5, cooled at 30 K/ps", "note": "Over 13 of 18 sites, with a standard error of about 1.29.", "r²SCAN": 4.2, "HSE06": 4.0, "DD-PBE0": 4.0, "HISS": 3.7, "HSE06, relaxed": 4.1}], "agreement": {"margin": 2.06, "all methods": {"on_each_member's_sign": {"agree": 4, "disagree": 0, "too_close_to_tell": 3}, "on_each_pair's_order": {"agree": 7, "disagree": 0, "too_close_to_tell": 14}}, "HSE06 against r²SCAN": {"on_each_member's_sign": {"agree": 4, "disagree": 0, "too_close_to_tell": 3}, "on_each_pair's_order": {"agree": 9, "disagree": 0, "too_close_to_tell": 12}, "mean_difference": -0.271, "mean_absolute_difference_as_percent_of_the_mean_size": 9.2, "mean_absolute_difference_in_changes_between_members_as_percent_of_their_mean_size": null}, "DD-PBE0 against r²SCAN": {"on_each_member's_sign": {"agree": 4, "disagree": 0, "too_close_to_tell": 3}, "on_each_pair's_order": {"agree": 9, "disagree": 0, "too_close_to_tell": 12}, "mean_difference": -0.3, "mean_absolute_difference_as_percent_of_the_mean_size": 10.2, "mean_absolute_difference_in_changes_between_members_as_percent_of_their_mean_size": null}, "HISS against r²SCAN": {"on_each_member's_sign": {"agree": 4, "disagree": 0, "too_close_to_tell": 3}, "on_each_pair's_order": {"agree": 7, "disagree": 0, "too_close_to_tell": 14}, "mean_difference": -0.929, "mean_absolute_difference_as_percent_of_the_mean_size": 31.6, "mean_absolute_difference_in_changes_between_members_as_percent_of_their_mean_size": null}, "HSE06, relaxed against r²SCAN": {"on_each_member's_sign": {"agree": 4, "disagree": 0, "too_close_to_tell": 3}, "on_each_pair's_order": {"agree": 9, "disagree": 0, "too_close_to_tell": 12}, "mean_difference": -0.2, "mean_absolute_difference_as_percent_of_the_mean_size": 7.8, "mean_absolute_difference_in_changes_between_members_as_percent_of_their_mean_size": null}}}]}